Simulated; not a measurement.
{"formula": "C14H16CdN10O8", "space_group": "P-1", "property": "refractive index and optical absorption", "method": {"name": "r²SCAN+rVV10 by independent particles, moved to HSE06's gap, without excitons, local fields, phonons or spin–orbit coupling", "program": "dft", "known_error": "In our tests on three crystals of molecules or rare-gas atoms the refractive index was 6 to 9% too high, partly because their relaxed cells are denser than the measured ones."}, "notes": ["Local fields, which are strong in a molecule or a molecular ion, would lower the index most along its bonds, and can halve the birefringence, though they hardly changed a carbonate's.", "The onsets rest on HSE06's gap, which is too narrow in such crystals, and leave out excitons, which lower a real edge and so take back much of that error, or reverse it. In our two tests, that gap lay 0.3 and 0.4 eV above the measured edge of absorption.", "The remaining notes are on the crystal's structure and ground state.", "In a crystal of molecules, the gap in r²SCAN+rVV10 was typically 35 to 45% narrower than by G₀W₀ in our tests."], "structure": {"cell": {"a": 6.008, "b": 7.183, "c": 12.131, "alpha": 85.05, "beta": 87.21, "gamma": 63.67}, "sites": [["Cd", "1a", 0, 0, 0], ["C", "2i", 0.0081, 0.659, 0.1776], ["C", "2i", 0.1648, 0.7304, 0.2312], ["C", "2i", 0.2725, 0.6389, 0.3329], ["C", "2i", 0.3362, 0.962, 0.2235], ["C", "2i", 0.3823, 0.0486, 0.6258], ["C", "2i", 0.4196, 0.7132, 0.3796], ["C", "2i", 0.4532, 0.8771, 0.3246], ["O", "2i", 0.121, 0.7293, 0.6012], ["O", "2i", 0.2487, 0.1481, 0.5476], ["O", "2i", 0.367, 0.7752, 0.9213], ["O", "2i", 0.3932, 0.8748, 0.6737], ["N", "2i", 0.0552, 0.4902, 0.7819], ["N", "2i", 0.1006, 0.2579, 0.9199], ["N", "2i", 0.1954, 0.8901, 0.1774], ["N", "2i", 0.2071, 0.4953, 0.8563], ["N", "2i", 0.2339, 0.357, 0.939], ["H", "2i", 0.0132, 0.2061, 0.4521], ["H", "2i", 0.0711, 0.6505, 0.6593], ["H", "2i", 0.2401, 0.5126, 0.3732], ["H", "2i", 0.2712, 0.8312, 0.6398], ["H", "2i", 0.3423, 0.6663, 0.8876], ["H", "2i", 0.3609, 0.0889, 0.1785], ["H", "2i", 0.5158, 0.7112, 0.968], ["H", "2i", 0.4896, 0.3538, 0.5422]], "relaxed_in": "r²SCAN+rVV10", "starting_structure": "a measured one from the Crystallography Open Database"}, "values": {"refractive_index_at_long_wavelengths": 1.78, "electronic_permittivity": 3.18, "refractive_index_at_589_nm": 1.84, "refractive_index_at_589_nm_by_polarisation": {"at 58° from a": 1.49, "at 46° from b": 1.87, "at 35° from a": 2.1}, "birefringence_at_long_wavelengths": 0.526, "birefringence_at_589_nm": 0.613, "abbe_number": 18, "onset_of_direct_absorption_at_1_per_μm_eV": 4.21, "onset_above_band_gap_eV": 0.21, "onset_of_direct_absorption_at_10_per_μm_eV": 4.22, "direct_absorption_at_589_nm_per_μm": 0, "efficiency_of_an_ideal_solar_cell_0.5_μm_thick_by_direct_absorption_percent": 0.0}, "ground_state": {"method": "r²SCAN+rVV10", "program": "dft", "energy_above_hull_meV_per_atom": 206, "magnetic_order": "none"}, "notes_on_the_results": {"notes": ["Every transition is moved up by 0.75 eV, which makes the least direct gap 4.21 eV, as in HSE06. The band gap in HSE06 is 4.00 eV, and without phonons nothing is absorbed between the two.", "The transition across r²SCAN+rVV10's least direct gap, at Γ, is allowed: its Kane energy 2|p|²/m is 2.37 eV, as a mean over polarisations.", "Some polarisation reaches 1 per μm at 4.21 eV, and at 4.44 eV all of them do, a spread of 0.23 eV. The first polarisation lies at 33° from a and the last at 41° from b, 89° apart.", "Up to 11 eV, the mean ε₂, smoothed by 0.1 eV, has 6 peaks, of which the lowest in energy and the most prominent are 5.6 at 4.5 eV, 1.6 at 5.5 eV, 3.0 at 6.2 eV and 1.5 at 9.4 eV.", "The remaining notes are on the crystal's structure and ground state.", "Its volume ends 8% smaller than in the measured structure from which it began. The calculation leaves out thermal and zero-point expansion."]}, "run_times": {"this_property": ["HSE06 single point with band energies (49 atoms, 12 k-points, bands at 7 k-points): 26 s on 16 vCPUs (AMD EPYC).", "r²SCAN+rVV10 single point with independent-particle optics (49 atoms, 40 k-points, 20-point k-mesh for the optics, 211 bands, k·p interpolation between the k-points): 36 s on 16 vCPUs (AMD EPYC).", "r²SCAN+rVV10 single point with independent-particle optics (49 atoms, 40 k-points, 1 k-point for the optics, 68 empty bands): 43 s on 16 vCPUs (AMD EPYC).", "Together these used 28 vCPU-minutes."]}}